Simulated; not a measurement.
{"formula": "Ti4C2O", "space_group": "C2/m", "property": "relaxed structure and formation energy", "method": {"name": "r²SCAN", "program": "dft", "known_error": "On alloys and other crystals with few anions or none in our tests, it missed measured formation enthalpies by 0.05 eV per atom and volumes by 1.5% on average. Its competing phases and elements may have used any of our builds. Put on one zero, their energies agreed within 0.13 meV per atom in nine of ten, but about one magnetic run in fifty ended in another state."}, "notes": ["A learned potential took the relaxation's first steps, and DFT finished it. No distortion of lower symmetry was looked for, except any that an order of spins or orbitals brings, so the crystal may be unstable against one.", "The hull is built from a list of measured and predicted phases of these elements, in the same method. Most of those were relaxed by a learned potential and then loosely by DFT, which in a few left the potential's cell as it was.", "In our tests the cohesive energies of 22 transition metals missed by 0.4 eV per atom on average, and a compound carries its elements' errors in proportion.", "The states at the Fermi level are averaged over about 0.1 eV.", "A label such as Ti1 counts that element's sites, in the structure's order.", "The formation energy is relative to ω-Ti (lower in r²SCAN than its usual form), graphite and O₂ molecules.", "Our list of phases has no other structure of this formula, so none was compared."], "values": {"formation_energy_eV_per_atom": -1.4, "energy_above_hull_meV_per_atom": 87, "cohesive_energy_eV_per_atom": 6.66, "band_gap_eV": 0.0, "states_at_fermi_level_per_eV_per_atom": 0.41, "unenhanced_sommerfeld_coefficient_mJ_per_K2_per_mol_of_atoms": 0.98, "density_g_per_cm3": 4.85, "volume_Å3_per_atom": 11.32, "magnetic_order": "none", "dimensions_of_bonding": 3, "is_polar": false, "nearest_neighbours_Å": {"Ti–C": 2.07, "Ti–O": 2.12}, "neighbours": {"Ti1": "3 C (2 at 2.07 and 1 at 2.14 Å), 1 O at 2.12 Å and 12 Ti at 2.93 to 3.25 Å", "Ti2": "3 C (1 at 2.07 and 2 at 2.14 Å), 2 O at 2.20 Å and 12 Ti at 2.92 to 3.21 Å", "C": "6 Ti (3 at 2.07 and 3 at 2.14 Å)", "O": "6 Ti (2 at 2.12 and 4 at 2.20 Å)"}, "lowest_mixture_of_other_formulas": [{"formula": "Ti6C3O2", "space_group": "C2/m", "share_of_atoms": 0.698, "formation_energy_eV_per_atom": -1.682, "structure_is_from": "Alexandria"}, {"formula": "Ti3C2", "space_group": "Fddd", "share_of_atoms": 0.238, "formation_energy_eV_per_atom": -0.903, "structure_is_from": "Alexandria"}, {"formula": "Ti3O", "space_group": "Cmmm", "share_of_atoms": 0.064, "formation_energy_eV_per_atom": -1.531, "structure_is_from": "our own calculations"}], "energy_above_that_mixture_meV_per_atom": 87}, "structure": {"cell": {"a": 11.263, "b": 3.018, "c": 5.233, "beta": 116.96}, "sites": [["Ti", "4i", 0.1309, 0, 0.8105], ["Ti", "4i", 0.3651, 0, 0.7045], ["C", "4i", 0.2615, 0, 0.2608], ["O", "2a", 0, 0, 0]], "relaxed_in": "r²SCAN", "before_relaxation": {"source": "a calculated one from the Alexandria database", "space_group": "C2/m", "cell": {"a": 11.338, "b": 3.028, "c": 5.262, "beta": 117.23}, "sites": [["Ti", "4i", 0.1309, 0, 0.8102], ["Ti", "4i", 0.3644, 0, 0.7049], ["C", "4i", 0.2617, 0, 0.2607], ["O", "2a", 0, 0, 0]]}}, "notes_on_the_results": {"notes": ["Through its 3 C and 1 O, Ti1 shares edges with 5 Ti, and corners with 10 Ti (Ti–C/O–Ti 93 to 180°). Through its 3 C and 2 O, Ti2 shares edges with 8 Ti, and corners with 9 Ti (Ti–C/O–Ti 94 to 180°).", "The Ti₃O in the mixture lies 6 meV per atom below a measured form, which is in space group P-31c (COD 1529954).", "No lower state came from starting with parallel spins."]}, "run_times": {"relaxation_and_ground_state": ["The learned potential PET-MAD, first guess at the structure, which DFT may not use (7 atoms): 13 s on 4 vCPUs (AMD EPYC).", "r²SCAN single point, 5 runs (7 atoms): from 6 s (135 k-points, spin-polarised) to 17 s (1,080 k-points) on 4 vCPUs, summing to 54 s.", "r²SCAN relaxation (7 atoms, 525 k-points, 6 steps): 9 s on 16 vCPUs (AMD EPYC).", "r²SCAN relaxation (7 atoms, 1,080 k-points, 4 steps): 30 s on 4 vCPUs (Intel Xeon Platinum 8488C).", "r²SCAN single point with band energies (7 atoms, 648 k-points, bands at 817 k-points): 22 s on 4 vCPUs (Intel Xeon 6975P-C).", "Together these used 10 vCPU-minutes."]}}